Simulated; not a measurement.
{"formula": "Fr2VCl6", "space_group": "I4/mmm", "property": "magnetic ground state among collinear orders", "method": {"name": "r²SCAN+U+rVV10 (U = 1 eV on V)", "program": "dft", "known_error": "On oxides and halides with a U in our tests, it told rightly whether a magnet has a net moment or is an antiferromagnet in 158 of 184, missed measured ordered moments by 0.3 μB on average, and gave an order to 10 of 11 that really have none."}, "notes": ["The moments are spins alone, and a site's is that within a sphere whose radius is about 0.4 of its atom's shortest bond.", "The values with spin–orbit coupling rest on a further run, with no atom moved and the spins started along c. All the others leave it out.", "Nearly all the compounds of Fr from which the hull is built are copies of like elements' compounds, so a missing competing phase is likelier than usual.", "In our tests on five chlorides and bromides, the gap in r²SCAN with a U was up to 1.5 eV too narrow.", "A U can give moments to a compound with one d electron that really has none, as it does the metal SrVO₃, and VO₂, whose ions really pair.", "With a U, an order of the d orbitals can distort a crystal far more than it really does."], "caution": "Some of these results are doubtful; see the notes after them.", "values": {"magnetic_order": "ferromagnetic", "kind_of_order_is_decided_in_this_method": false, "net_moment_μB_per_formula_unit": 1.0, "magnetisation_T": 0.043, "site_moments_μB": {"V": 0.97}, "with_spin_orbit": {"sizes_of_spin_moments_μB": {"V": 0.98}, "net_spin_moment_μB_per_formula_unit": 1.0}, "without_it_on_the_same_k_points": {"sizes_of_spin_moments_μB": {"V": 0.97}, "net_spin_moment_μB_per_formula_unit": 1.0}, "list_of_orders": [{"order": "parallel spins", "energy_meV_per_magnetic_atom": 0}, {"order": "spins opposed in all of the V–V pairs at 7.22 Å and half at 7.29 Å", "energy_meV_per_magnetic_atom": 0.2}, {"order": "spins opposed in half of the V–V pairs at 7.22 Å and half at 7.29 Å", "energy_meV_per_magnetic_atom": 0.3}, {"order": "spins opposed in none of the V–V pairs at 7.22 Å and all at 7.29 Å", "energy_meV_per_magnetic_atom": 0.7}]}, "structure": {"cell": {"a": 7.224, "c": 10.401}, "sites": [["Fr", "4d", 0, 0.5, 0.25], ["V", "2a", 0, 0, 0], ["Cl", "4e", 0, 0, 0.2252], ["Cl", "8h", 0.2268, 0.2268, 0]], "relaxed_in": "r²SCAN+U+rVV10 (U = 1 eV on V)", "starting_structure": "a guess, made by putting other elements into another crystal's structure, with its cell estimated from like compounds, by learned potentials and a fit to DFT's volumes"}, "ground_state": {"method": "r²SCAN+U+rVV10", "program": "dft", "energy_above_hull_meV_per_atom": 0}, "notes_on_the_results": {"notes": ["By their coarse meshes of k-points, the list's energies can be several meV off.", "The crystal's relaxation began in space group Fm-3m with 9 atoms in the primitive cell, and didn't keep that symmetry.", "The magnetic order is undecided, since the lowest states are too close to rank with confidence. One of them has opposed spins and no net moment, and the values are for another. The spins lie 7.2 Å or more apart and hardly couple, so they would be paramagnetic at all but the lowest temperatures.", "This is the lowest state found from five collinear starts. The list's distances and energies, per V, are from rougher runs with fewer k-points, on the structure relaxed from parallel spins. With the full k-points, and relaxed only where that promised a gain, the best other state lies 0.2 meV per V higher. The gap depends on the order: in r²SCAN+U+rVV10 and on the same k-points, another state, with opposed spins and no net moment, has a gap that is 0.20 eV wider. The list leaves out the state without moments, which lies at +844.", "The electrons with a U may settle in several states, and this is the lowest that a search found in this cell. The orbitals with a U have less symmetry than the starting structure, and the atoms were free to follow. A run that starts from free atoms' orbitals, with high parallel spins, ends instead in a metal. Before DFT's relaxation, which may have begun from a structure that a learned potential had relaxed, that lies 46 meV per atom above the lowest state that a search of the orbitals finds."]}}